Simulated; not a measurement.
{"formula": "TaFeB", "space_group": "P-62m", "property": "Bader charges", "method": {"name": "r²SCAN, with Bader's analysis of the density", "program": "our DFT code", "known_error": "In our tests on over 100 crystals, our DFT code's and VASP's mean charges of an element differed by 0.01 e in the median, and by about 0.3 e at most, in perchlorates, where our DFT code's match a calculation with all the electrons."}, "notes": ["Sites are numbered by element in the order of the structure's list, and are given only where an element's atoms differ by 0.05 e or more.", "A Bader charge is not an oxidation state: in a salt it's usually smaller, and in an alloy it also counts how the atoms share the space.", "Our own script averages the atoms' charges, and gives any maximum of the density on a bond between two like atoms of a non-metal or metalloid to those atoms.", "Electrons between the atoms, as in an electride, count as an atom's unless the density has a maximum there.", "The values leave out spin–orbit coupling.", "The remaining notes are on the crystal's structure and ground state.", "r²SCAN puts the magnetic metals Cr, Fe and Co too low in energy beside many of their compounds, so one that has been made can seem unstable, most of all where that element is among its competing phases.", "r²SCAN can give a metal moments that are too large, or that the real one lacks, and can choose the wrong order."], "caution": "The crystal's structure or ground state is in some doubt; see the notes after the results.", "values": {"mean_charges_e": {"Ta": 1.42, "Fe": -0.15, "B": -1.27}, "charges_of_unlike_sites_e": {"B1": -0.94, "B2": -1.43}, "mean_basin_volumes_Å3": {"Ta": 12.1, "Fe": 10.7, "B": 10.1}}, "structure": {"cell": {"a": 6.01, "c": 3.157}, "sites": [["Ta", "3f", 0.4093, 0, 0], ["Fe", "3g", 0.7569, 0, 0.5], ["B", "1a", 0, 0, 0], ["B", "2d", "1/3", "2/3", 0.5]], "relaxed_in": "r²SCAN", "starting_structure": "a calculated one from the Materials Project"}, "ground_state": {"method": "r²SCAN", "program": "our DFT code", "energy_above_hull_meV_per_atom": 32, "magnetic_order": "ferrimagnetic"}, "notes_on_the_results": {"notes": ["The remaining notes are on the crystal's structure and ground state.", "Learned potentials relaxed some other structures of this formula and put them higher, and DFT didn't calculate them, so one may still be lower.", "A non-collinear magnetic order, of which none was calculated, is likely to be lower.", "In its magnetic order, a distortion shifts atoms by up to 0.01 Å, which is averaged out in the structure that is given."]}, "run_times": {"this_property": ["Our DFT code, r²SCAN single point with Bader charges (9 atoms, 1,600 k-points, spin-polarised): 74 s on 16 vCPUs (AMD EPYC)."]}}